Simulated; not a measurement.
{"material": "amorphous Si₇₁Zr₂₀B₉ oxide", "nominal_atomic_percent": {"B": 3.05, "O": 66.16, "Si": 24.03, "Zr": 6.77}, "how_its_cells_were_made": "The learned potential PET-MAD-S 1.6 cooled 6 melts of about 100 atoms (starting temperature 4300 to 4500 K) at 120 K/ps, with its pressure corrected to DFT's, to 45% of their starting temperature, and then to 300 K in a few ps. VASP, in r²SCAN+rVV10 without spin, then relaxed each glass's atoms and volume at 0 K. Springs kept the hot anions from pairing. So fast a quench leaves more disorder than a real glass has, and the composition may really crystallise or unmix.", "cell": "Number 2 of 6. One cell's values scatter about the glass's.", "atoms_in_the_cell": {"B": 4, "O": 66, "Si": 24, "Zr": 6}, "structure": {"method": "A learned potential's quench, last relaxed in r²SCAN+rVV10 by our DFT code.", "cubic_cell_side_angstrom": 11.243, "positions_angstrom": {"B": [[5.1, 10.77, 5.62], [7.74, 5.05, 6.89], [4.91, 3.04, 8.65], [6.32, 8.25, 1.33]], "O": [[2.04, 10.59, 5.47], [8.21, 2.77, 10.88], [7.15, 7.37, 1.97], [7.13, 8.48, 7.86], [8.54, 5.4, 0.83], [3.45, 3.25, 4.93], [4.57, 1.74, 8.91], [10.35, 2.66, 8.36], [6.67, 9.56, 1.23], [7.96, 2.71, 3.91], [1.59, 8.6, 0.86], [6.8, 6.0, 7.08], [9.66, 0.47, 10.82], [9.32, 8.16, 6.52], [9.64, 4.73, 9.93], [11.18, 4.55, 4.64], [0.43, 0.81, 7.04], [3.61, 1.6, 2.8], [1.9, 7.62, 9.74], [0.11, 7.0, 5.59], [10.42, 1.94, 3.96], [3.1, 8.06, 5.72], [4.41, 10.09, 4.67], [2.11, 6.0, 4.33], [4.89, 10.65, 6.97], [1.38, 1.68, 9.4], [7.06, 0.48, 11.14], [2.98, 2.15, 0.25], [8.77, 1.39, 1.81], [7.25, 5.12, 3.24], [0.54, 3.23, 0.08], [4.95, 7.33, 8.66], [10.33, 3.91, 2.34], [1.45, 2.95, 3.22], [2.12, 5.9, 6.96], [4.66, 3.58, 7.39], [10.75, 9.21, 4.38], [4.62, 11.24, 0.86], [10.54, 9.98, 1.49], [5.95, 3.7, 5.11], [10.84, 5.13, 7.61], [7.25, 9.19, 5.17], [1.6, 4.97, 9.28], [8.23, 4.33, 8.0], [3.37, 5.93, 10.92], [5.32, 2.53, 1.0], [11.23, 6.75, 2.94], [3.59, 4.18, 2.32], [4.32, 5.63, 5.7], [2.35, 10.71, 8.04], [6.15, 5.15, 0.77], [8.23, 4.71, 5.67], [0.31, 9.35, 6.94], [2.25, 9.03, 3.41], [5.47, 3.84, 9.66], [3.02, 9.71, 10.22], [1.43, 3.29, 7.31], [0.88, 0.62, 0.54], [0.24, 9.88, 10.21], [7.21, 6.43, 9.63], [8.27, 10.69, 6.7], [8.52, 0.15, 4.08], [6.14, 0.35, 5.2], [5.17, 7.81, 0.75], [0.69, 6.05, 0.26], [5.46, 9.87, 10.05]], "Si": [[1.82, 6.1, 10.4], [10.75, 8.48, 5.81], [3.05, 3.04, 3.37], [4.15, 1.47, 1.28], [7.36, 4.07, 4.46], [1.21, 4.85, 7.71], [10.88, 10.84, 0.19], [8.94, 1.54, 3.4], [0.47, 6.07, 4.32], [1.56, 9.05, 10.59], [4.57, 4.03, 5.83], [8.42, 1.29, 0.24], [1.25, 10.66, 6.87], [7.3, 5.78, 1.8], [2.94, 9.41, 4.79], [7.55, 10.83, 5.21], [1.4, 1.93, 11.0], [11.17, 3.32, 3.58], [8.01, 9.05, 6.64], [5.98, 10.59, 0.19], [0.6, 2.06, 8.02], [2.92, 6.45, 5.65], [6.52, 7.06, 8.32], [9.83, 4.18, 8.43]], "Zr": [[4.18, 7.97, 10.33], [0.45, 8.73, 2.61], [7.47, 4.56, 10.31], [4.4, 4.21, 0.53], [10.55, 4.69, 0.59], [4.14, 11.03, 8.72]]}}, "density": {"method": "The volume that VASP's r²SCAN+rVV10 gave after the learned potential's quench.", "known_error": "It was 4% from the measured density (root mean square) in 45 oxide glasses and dense films.", "g_per_cm3": 2.71}, "thermal_conductivity": {"method": "Calculated by the harmonic theory of Allen and Feldman, in r²SCAN+rVV10 without spin, by our plane-wave PAW DFT code. That relaxed the cell's atoms again at its volume, to 0.003 eV/Å, and found its force constants by perturbation theory, at 500 eV and Γ. They were interpolated to 4×4×4 wavevectors, with the long-ranged forces of the Born charges. A mode's diffusivity sums its couplings to the others by the heat flux, and we gave that sum's delta function a Gaussian's standard deviation of 1.5 meV, which is four spacings of the lower half of the modes. The modes have Bose–Einstein statistics, and the structure is frozen at every temperature. Anharmonicity, the long free paths of sound waves, any electrons' heat and a film's interfaces are left out.", "known_error": "It usually reads low, and it failed its check on films. For about 55 bulk oxide glasses at room temperature, it gave a median 0.8 of the measured value, and 0.65 to 1.1 for eight in ten. About a quarter of those were measured as diffusivities, which we multiplied by our own heat capacities. For 19 oxide and nitride films the median was 0.8 too, but that range was 0.5 to 1.6, and it predicted the changes between one laboratory's films no better than assuming none. In–Zn and In–Ga–Zn oxides read 0.45 to 0.75, and no oxide of Hf or Zr could be checked. Other temperatures are nearly unchecked, and the cold values can be much lower still, as Si₃N₄'s was at 100 K.", "at_300_k_w_per_m_k": 0.763, "along_x_y_and_z_at_300_k_w_per_m_k": [0.792, 0.832, 0.664], "by_temperature_w_per_m_k": {"100 K": 0.41, "150 K": 0.549, "200 K": 0.644, "250 K": 0.712, "300 K": 0.763, "400 K": 0.834, "500 K": 0.88, "600 K": 0.91}}, "dielectric_response": {"method": "Perturbation theory in r²SCAN+rVV10 by our DFT code, on a shifted 2×2×2 mesh, with the ions' part from the harmonic modes at Γ. One soft mode can dominate that part in a cell.", "known_error": "These weren't themselves checked against measurements. In 356 oxide cells both constants were a median 2% above those of a method in VASP, whose static constant erred by about 25% against measured oxides. That one was 1.6 to 1.8 times too high for five of nine films with much La or Zr, and only 0.4 to 0.6 of the four highest measured constants, those of Nb₂O₅, SrTa₂O₆, LaLuO₃ and a bismuth borate.", "electronic_dielectric_constant": 2.5, "static_dielectric_constant": 5.61, "mean_born_charges_e": {"B": 2.46, "O": -1.74, "Si": 3.29, "Zr": 4.36}}, "run_times": ["r²SCAN+rVV10 relaxation, perturbation theory with a field and Allen–Feldman sums in our DFT code (100 atoms): 485 s on 16 vCPUs (AMD EPYC)."]}